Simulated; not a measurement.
{"formula": "IrSb3", "space_group": "Im-3", "property": "each d shell's own U and V, and the gap and moments with them", "method": {"name": "linear response for U and V in r²SCAN, starting from the crystal as relaxed in r²SCAN", "program": "dft", "settings": {"element": "Ir"}, "run_in": "r²SCAN+U+V", "as_run": ["The DFT code calculated U and V by linear response in r²SCAN, without spin and with no atom moved, and repeated that until they were self-consistent."], "by_quantity": ["band gap: r²SCAN with its own U and V"], "in_general": "U, the repulsion within a d shell, and V, that with the ligands' p shells, come from their occupations' response to shifted levels, self-consistently in r²SCAN, on the ground state's structure and magnetic order. A U belongs to its functional and orbitals, here the 2+ ions'. Gaps missed measured ones by 0.4 eV on average in chlorides, bromides and chalcogenides, and 1 in oxides. MnF₂'s is over 3 eV too narrow. The DFT code calculates the states, their responses and each U and V. Our own scripts take means, gaps and orbitals' shares from its outputs, and the middle of any V that it gives only as a range.", "caveats": ["U and V are calculated, but the orbitals on which they act were chosen here partly for giving gaps nearer to some measured ones, perhaps including this crystal's."]}, "notes": ["The DFT code calculated U and V by linear response in r²SCAN, without spin and with no atom moved, and repeated that until they were self-consistent."], "values": {"mean_U_by_linear_response_in_r²SCAN_in_eV": 4.94, "mean_V_to_the_ligands_by_linear_response_in_r²SCAN_in_eV": 0.32, "band_gap_by_r²SCAN+U+V_in_eV": 0.24, "band_gap_by_r²SCAN+U_with_its_own_U_and_no_V_in_eV": 0.24, "largest_moment_of_an_atom_by_r²SCAN+U+V_in_μB": 0}, "structure": {"cell": {"a": 9.327}, "sites": [["Ir", "8c", 0.25, 0.25, 0.25], ["Sb", "24g", 0, 0.1534, 0.3397]], "relaxed_in": "r²SCAN", "starting_structure": "a measured one from the Crystallography Open Database"}, "notes_on_the_results": {"notes": ["U: Ir 4.94 eV. V: Ir–Sb 0.32 eV at 2.64 Å.", "Raising the d levels of one Ir atom drives electrons out of its shell at 0.403 per eV with the potential held, and at 0.140 once the other electrons have responded. U is roughly the difference of those two rates' reciprocals.", "Occupations of the natural d orbitals, out of 1: Ir, 8.08 electrons, 0.91 × 3, 0.65 × 2 of each spin.", "Band gap: U and V give 0.24 eV, the same U alone gives 0.24 eV, and plain r²SCAN gives 0.35 eV. A U lowers any orbital that bonding has more than half filled, even a formally empty one, and so can narrow a gap.", "Within 0.3 eV of the k-mesh's band edges, the valence band is 92% Sb p, and the conduction band 48% Sb p, 25% Ir d and 27% other orbitals. Here d is counted on the 2+ ions' orbitals, and the other orbitals are all the rest, such as s bands and the other cations' empty shells."]}, "run_times": {"this_calculation": ["r²SCAN+U+V self-consistent Hubbard parameters by DFPT with ground states and bands (16 atoms, 3×3×3 k-mesh, 1×1×1 q-mesh): 3.6 min on 16 vCPUs (Intel Xeon)."]}}